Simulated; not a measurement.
{"formula": "RbF", "space_group": "Fm-3m", "property": "the elastic constants, and the bulk, shear and Young's moduli", "method": {"name": "small strains, starting from the crystal as relaxed in PBE", "program": "our DFT code", "run_in": "PBE", "as_run": ["Our DFT code strained the relaxed crystal, in PBE."], "in_general": "The cell is strained slightly along each independent direction, its atoms are relaxed, and the elastic constants are read from the stresses, in the ground state's own method and magnetic order. The moduli are Hill's means for a dense polycrystal at 0 K. They say how a perfect crystal gives at first, and nothing of when it yields or breaks. Our DFT code, VASP or ABINIT gives the forces and stresses, and our own scripts fit the constants to them. Outside our DFT code they also relax the atoms, and they correct VASP's stress for its cutoff."}, "notes": ["Our DFT code strained the relaxed crystal, in PBE."], "values": {"bulk_modulus_in_GPa": 25, "shear_modulus_in_GPa": 13, "Young's_modulus_in_GPa": 33}, "structure": {"cell": {"a": 5.744}, "sites": [["Rb", "4a", 0, 0, 0], ["F", "4b", 0.5, 0.5, 0.5]], "relaxed_in": "PBE", "starting_structure": "a measured one from the Crystallography Open Database"}, "notes_on_the_results": {"notes": ["Elastic constants in GPa (atoms relaxed under strains of about 1%): C₁₁ = 48.6, C₁₂ = 12.6, C₄₄ = 10.6.", "A polycrystal, by Hill's mean: bulk modulus 24.6 GPa, shear modulus 13.1 GPa, Young's modulus 33.5 GPa, Poisson's ratio 0.27."]}, "run_times": {"this_calculation": ["Our DFT code, PBE relaxation in a fixed cell for the elastic constants, 2 runs (2 atoms, 7×7×7 k-mesh, 1 step): 1 s each on 4 vCPUs."]}}